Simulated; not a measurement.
{"fragment": "AlI2", "formula": "AlI2", "face": "γ-TiAl(110)", "about": "Part of a network of reactions for the thermal atomic layer deposition of TiAl on itself. The slab was cut from the crystal at rev-vdW-DF2's lattice (a = 2.808, c = 4.064 Å), and is 8.4 Å thick, with its lowest 57% of atoms held and Al outermost. Its indices are those of the usual four-atom cell, whose a is √2 times that one. In rev-vdW-DF2 it had the lowest surface energy, by only 1 to 3%, of 8 endings of 5 low-index faces that aren't polar, each in its smallest cell, at chemical potentials midway between those of the film's equilibria with its two neighbouring solids. In rev-vdW-DF2's tests of this slab with Cl, CO and an adatom, a finer k-mesh than the energies' moved an energy of adsorption by up to 0.02 eV (1.3%), a wider cell (where the site was the same) by 0.02 eV (1.4%), and more held layers by 0.09 eV (6.0%), where the percentages are of those energies' mean size. The film is taken to be this form of the crystal, though it may grow in another, or be amorphous. The clean slab has no moment in rev-vdW-DF2, but r²SCAN+rVV10 has a magnetic state that is 5 meV an atom lower, which isn't used.", "method": "Plane-wave PAW DFT. rev-vdW-DF2 made the structures and vibrations, from starts that learned potentials proposed, and r²SCAN+rVV10, optB88-vdW and RPBE are single points on those structures. optB88-vdW is close kin to rev-vdW-DF2, so their agreement shows little, and RPBE has no dispersion, so it binds large fragments too weakly. A star marks what is adsorbed. Each fragment is alone in its cell on a clean face, where a film that grows is crowded and rough. Energies are electronic, with no zero-point energy unless they say so. The slab is Al48Ti36, with its lowest 48 atoms held, in a cell of 1.37 nm² by 25 Å, with a dipole correction. Its k-mesh is 2×2 shifted for structures and 3×3 for energies, which are extrapolated from a Gaussian smearing of 0.2 eV. Each energy had a search for lower electronic states. rev-vdW-DF2's also tested for a magnet, and the other methods have spin only where it found one. Free molecules and solids were relaxed in rev-vdW-DF2 too, in cells and meshes of their own, and each method has one cutoff for them and the slab. Atoms count as bonded within 1.22 times the sum of their covalent radii plus 0.1 Å, and hollows of different stacking aren't told apart. Wavenumbers are with the slab held still, so by the reduced mass the stretch of a bond to one of its atoms is too low, by up to about half where that atom is much the lighter.", "search": "The learned potential PET-MAD relaxed 112 starts, which were made by docking it at random sites. It then tried 64 changes to the lowest. Another learned potential relaxed 144 more starts. DFT relaxed 4 of the proposed structures.", "known_errors": ["Against 9 binding energies of H, O and small molecules on Ru, Rh and Ir, derived from measurements, the mean absolute error was 0.33 eV (29% of the mean size) in rev-vdW-DF2, 0.49 (43%) in r²SCAN+rVV10, 0.33 (29%) in optB88-vdW and 0.29 (25%) in RPBE. In rev-vdW-DF2, all of them were too strong. RPBE's error is mostly that of NH₃ and two alkanes, which it binds too weakly or not at all. In rev-vdW-DF2, 7 differences between them of over 0.2 eV (0.61 on average) were 25% off, and 100% had the right sign. So rev-vdW-DF2 missed our pass mark (0.2 eV and 25%, with differences under 50% off and 85% right in sign). Trends between faces are barely tested. No measured case had a halogen, a precursor or a large ligand, or was on Mo or a compound.", "In all 26 whole reactions that were checked against tabulated enthalpies (of metal halides, carbonyls and RuO₄), all four methods put the way from the gaseous precursor to the film too far uphill, by a mean 1.6 to 1.9 eV a molecule (47% to 57% of the mean size). Their spread doesn't show this error, and how it's shared among the steps is unknown.", "A random 75 early fragments were searched again, about three times as hard and from another seed. In rev-vdW-DF2 that found a state over 0.1 eV lower (3% of a mean formation energy) in 6 of them, by at most 0.8 eV. The larger ones among them had had about 50 to 65 starts on PET-MAD, where later ones have 112."], "first_starts_that_became_something_else_on_PET-MAD": {"AlI* + I*": 4}, "formation_energy_eV": {"reaction": "Al(solid) + 2 HI(g) → AlI2* + H2(g)", "rev-vdW-DF2": -3.61, "r²SCAN+rVV10": -3.8, "optB88-vdW": -3.76, "RPBE": -2.98, "range": "0.82 eV, 23% of their mean size (0.19 eV without RPBE)", "signs": "agree"}, "in_rev-vdW-DF2": {"bonded": "Al to 4 Al and 1 Ti; I to 1 Al (×2)", "bonds_to_the_slab_Å": {"Al1–Ti(s)": [2.58], "Al1–Al(s)": [2.85, 2.86, 2.86, 2.86], "I2–Al(s)": [2.96], "I3–Al(s)": [2.96]}, "own_bonds_Å": {"Al1–I2": 2.67, "Al1–I3": 2.67}, "bader_charge_e": -0.76, "bader_charges_e": {"Al1": 0.66, "I2": -0.71, "I3": -0.71}, "work_function_eV": {"clean": 4.29, "with_it": 4.55}, "d_band_centre_of_the_bonded_atoms_when_clean_eV": 1.13, "largest_move_of_a_slab_atom_Å": 0.15, "wavenumbers_cm-1": "21 25 31 65 72 96 142 282 311", "poses_and_their_eV_above_it_on_the_structures_mesh": [["Al to 4 Al and 1 Ti; I to 1 Al (×2)", 0.0], ["Al to 4 Al and 1 Ti; I to 1 Al (×2)", 0.11]], "structure_Å": "Al1 0.00 0.00 1.30; I2 1.66 1.24 2.99; I3 -1.66 -1.24 2.99; Ti(s) 0.00 0.00 -1.27; Al(s) 2.16 1.41 0.08; Al(s) -2.12 1.41 -0.01; Al(s) 2.12 -1.41 -0.01; Al(s) -2.16 -1.42 0.08"}, "run_times": ["a search for a fragment's poses with the learned potential PET-MAD (87 atoms): 373 s on 16 vCPUs (AMD EPYC).", "relaxations with a learned potential, and not DFT (87 atoms): 19 s on one shared H100.", "rev-vdW-DF2 relaxation of a slab, 5 runs (84 to 87 atoms): 24 to 166 s each on 16 vCPUs (AMD EPYC, Intel Xeon).", "rev-vdW-DF2 single point on a slab, with a search for lower electronic states, 3 runs (84 to 87 atoms): 22 to 260 s each on 16 vCPUs (AMD EPYC).", "r²SCAN+rVV10 single point on a slab, with a search for lower electronic states, 2 runs (84 to 87 atoms): 85 to 119 s each on 16 vCPUs (AMD EPYC).", "optB88-vdW single point on a slab, with a search for lower electronic states, 2 runs (84 to 87 atoms): 35 to 140 s each on 16 vCPUs (AMD EPYC, Intel Xeon).", "RPBE single point on a slab, with a search for lower electronic states, 2 runs (84 to 87 atoms): 26 to 75 s each on 16 vCPUs (AMD EPYC).", "rev-vdW-DF2 force constants of an adsorbate by finite differences in the DFT code (87 atoms): 850 s on 16 vCPUs (Intel Xeon)."]}